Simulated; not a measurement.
{"formula": "Ca4Sb2O", "space_group": "I4/mmm", "property": "point defect", "of": {"defect": "Sb vacancy"}, "method": {"name": "DD-RSH-CAM supercell at one k-point, with the atoms held where r²SCAN+rVV10 left them after a search in PBEsol, and corrected for its size", "program": "Our DFT code for the hybrid's energies, with VASP 6.6.1 for the search and the defect's orbitals, our DFT code for the band gap and the permittivities, and pydefect 0.10.1 for the correction", "known_error": "Seven anion vacancies' levels were 0.2 eV from measured ones on average. Those checks against measurement, and any on this hybrid's levels in the notes, took its energies from VASP, and weren't repeated with our DFT code's, which are used here."}, "notes": ["Charges from +3 to +1 were calculated, in a supercell of 49 atoms whose images lie 10.4 Å apart. There, at one mean-value k-point, away from Γ, VASP relaxed five defect structures with PBEsol, and then, with r²SCAN+rVV10, the best at each charge that the defect held. A relaxation stops, often at its first step in the second functional, once it is predicted to gain under 4 meV more in the first or 8 meV in the second, and that gain is counted. One that runs out of steps may have up to 50 meV left. The size correction (after Kumagai and Oba) uses a static permittivity of 17 to 33 by axis.", "The remaining notes are on the crystal's structure and ground state.", "The gap in r²SCAN+rVV10 is typically 20 to 30% too narrow, by our tests.", "With spin–orbit coupling a gap in r²SCAN+rVV10 is usually too narrow, so it needn't be nearer the real one than the gap without."], "caution": "Some of these results are doubtful; see the notes after them.", "structure": {"cell": {"a": 4.668, "c": 16.212}, "sites": [["Ca", "4c", 0, 0.5, 0], ["Ca", "4e", 0, 0, 0.1651], ["Sb", "4e", 0, 0, 0.3607], ["O", "2a", 0, 0, 0]], "relaxed_in": "r²SCAN+rVV10", "starting_structure": "a measured one from the Crystallography Open Database"}, "values": {"host_band_gap_eV": 1.73, "stable_charges": [2, 1, 0], "further_charges_may_be_stable": true, "transition_levels": [{"charges": "+2/+1", "above_valence_band_eV": 0.71, "below_conduction_band_eV": 1.02}, {"charges": "+1/0", "above_valence_band_eV": 1.73, "below_conduction_band_eV": 0.0, "kind": "shallow donor"}]}, "ground_state": {"method": "r²SCAN+rVV10", "program": "our DFT code", "energy_above_hull_meV_per_atom": 0, "magnetic_order": "none"}, "notes_on_the_results": {"notes": ["VASP then ran DD-RSH-CAM on three of the defect's structures and on the perfect cell, with the atoms held. Those are the states that were stable in r²SCAN or might become so, and the hybrid hasn't tested any other charge. The valence-band top is the perfect cell's highest level, moved by r²SCAN's step from its k-point to the true top, and the gap of 1.7 eV is DD-RSH-CAM's by our DFT code. These values leave out spin–orbit coupling, which narrows the ground state's gap by 0.18 eV. DD-RSH-CAM's share of exact exchange falls from 100% at short range to 13% at long range, which is the inverse of the crystal's electronic permittivity, and is half way between at 0.4 Å. Our DFT code then ran each of VASP's DD-RSH-CAM supercells again, with its own PAW files, starting from VASP's spins, and sought no other spin. The hybrid's energies and forces, the potentials for its size corrections and the perfect cell's levels are all our DFT code's. VASP's runs give only the shapes and heights of the defect's orbitals, which decide whether a state counts, and the atoms' shares of the spin.", "As the Fermi level rises through the gap, the defect's charge goes from +2 to +1, then 0. (+2/+1) lies 0.71 eV above the valence-band top and 1.02 eV below the conduction-band bottom. (+1/0) is shallow: no supercell had that charge, and a hydrogen-like model with a calculated band mass of 0.26 free-electron masses binds it by under 0.01 eV. No negative state was found to be stable in the gap.", "Counting from the valence-band top, the study from r²SCAN+rVV10's energies, in HSE06's gap of 1.5 eV, has (+2/+1) at 0.59 eV; (+1/0) shallow, under 0.01 eV from the conduction-band bottom by a hydrogen-like model. That puts (+2/+1) 0.96 eV below HSE06's conduction-band bottom.", "At a charge of +2, with one unpaired electron, its 9 nearest Ca (at first 3.17 to 3.33 Å away) move about 0.1 Å outwards. At a charge of +1, its 9 nearest Ca (at first 3.17 to 3.33 Å away) move about 0.05 Å outwards.", "No run was made at a charge of 0, so a deeper state there isn't ruled out. No run was made at a negative charge, since the search stops where PBEsol shows no level of the defect's own for more electrons, so such a state isn't ruled out. No search was made for a distortion that traps its electron on the host's atoms, and one so light is taken to stay free.", "A shallow level's depth isn't the hybrid's own, since the model takes its mass and permittivity from the study in r²SCAN. In our tests on nine oxides of Zn, Cd or main-group metals, DD-RSH-CAM's gap was always wider than the measured one, by 0.7 eV on average. So this gap may be too wide, and levels may lie nearer one edge or both than is given."]}, "run_times": {"this_property": ["Our DFT code, r²SCAN DFPT permittivity and Born charges with their ground state (7 atoms, 100 k-points, 600-point k-mesh for the density and further k-points of its own for the field's response): 87 s on 4 vCPUs (Intel Xeon Platinum 8259CL).", "Our DFT code, RPA@r²SCAN dielectric matrix at one q-point with its ground state (7 atoms, 9 k-points, 737 empty bands, 150 eV screening cutoff): 12 s on 16 vCPUs (Intel Xeon).", "Our DFT code, DD-RSH-CAM single point (7 atoms, 147 k-points): 36 s on 16 vCPUs (AMD EPYC).", "Our DFT code, DD-RSH-CAM's screened stand-in single point with band energies (7 atoms, 147 k-points, bands at 2 k-points): 73 s on 16 vCPUs (Intel Xeon).", "Our DFT code, r²SCAN single point, 2 runs (7 atoms): 6 s (75 k-points) and 7 s (243 k-points) on 4 vCPUs (Intel Xeon Platinum 8488C).", "Our DFT code, r²SCAN single point with band energies, 5 runs (7 atoms, 75 k-points): from 4 s (bands at 5 k-points) to 8 s (bands at 55 k-points) on 4 vCPUs, summing to 29 s.", "Our DFT code, HSE06 single point with band energies (7 atoms, 147 k-points, bands at 2 k-points): 58 s on 16 vCPUs (AMD EPYC).", "Our DFT code, r²SCAN single point with band energies (7 atoms, 147 k-points, bands at 4 k-points): 7 s on 4 vCPUs (AMD EPYC).", "Our DFT code, r²SCAN DFPT Γ-point phonons, permittivity and Born charges with their ground state (7 atoms, 100 k-points, 600-point k-mesh for the density and further k-points of its own for the field's response): 37 s on 16 vCPUs (AMD EPYC).", "pydefect, finite-size charge corrections, 14 runs: 2 to 3 s each on 4 vCPUs (AMD EPYC), summing to 34 s.", "Our DFT code, DD-RSH-CAM single point of a supercell, 4 runs (1 k-point): from 6.6 min (49 atoms) to 17 min (48 atoms, spin-polarised) on 4 vCPUs (Intel Xeon), summing to 39 min.", "Its runs, timed or not, include those on the perfect crystal, and the semilocal search for the defect's structures."]}}